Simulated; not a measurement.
{"formula": "C10H13Br2N", "space_group": "Fdd2", "property": "effective masses", "method": {"name": "r²SCAN+rVV10 without spin–orbit coupling or phonons, as the bare bands' conductivity masses, averaged over each edge's carriers at 300 K", "program": "The DFT code and BoltzTraP2 26.3.1"}, "notes": ["A carrier's mass is the harmonic mean over directions.", "The distance to the next band is the least at one k-point, among the states within 0.1 eV of the edge.", "A density-of-states mass gives the effective density of states at 300 K, and can lie under the conductivity mass where a band isn't parabolic.", "Coordinates of k are in the reciprocal axes of the conventional cell.", "The remaining notes are on the crystal's structure and ground state.", "In a crystal of molecules, the gap in r²SCAN+rVV10 was typically 35 to 45% narrower than by G₀W₀ in our tests."], "structure": {"cell": {"a": 13.238, "b": 13.664, "c": 11.957}, "sites": [["C", "8a", 0, 0, 0], ["C", "8a", 0, 0, 0.2368], ["C", "16b", 0.0708, 0.0544, 0.0595], ["C", "16b", 0.0725, 0.0536, 0.1756], ["C", "16b", 0.0721, 0.2357, 0.6664], ["C", "16b", 0.0813, 0.0447, 0.4151], ["H", "8a", 0, 0, 0.9095], ["H", "16b", 0.0155, 0.2688, 0.7204], ["H", "16b", 0.0406, 0.2228, 0.5836], ["H", "16b", 0.0552, 0.0552, 0.5006], ["H", "16b", 0.0994, 0.1177, 0.3826], ["H", "16b", 0.1263, 0.0982, 0.0152], ["H", "16b", 0.13, 0.0959, 0.218], ["N", "8a", 0, 0, 0.3521], ["Br", "16b", 0.0959, 0.1037, 0.7278]], "relaxed_in": "r²SCAN+rVV10", "starting_structure": "a measured one from the Crystallography Open Database"}, "values": {"electron_mass_mₑ": 5.1, "electron_masses_by_direction_mₑ": {"along b": 4.0, "along c": 4.2, "along a": 10}, "electron_density_of_states_mass_mₑ": 9.1, "effective_density_of_conduction_states_at_300_K_per_cm3": 6.9e+20, "conduction_bottom_at": "near k = (0.53, 0.74, 0)", "distance_to_the_next_conduction_band_eV": 0.0, "hole_mass_mₑ": 3.8, "hole_masses_by_direction_mₑ": {"along a": 3.1, "along c": 4.0, "along b": 4.7}, "hole_density_of_states_mass_mₑ": 3.2, "effective_density_of_valence_states_at_300_K_per_cm3": 1.4e+20, "valence_top_at": "Γ", "distance_to_the_next_valence_band_eV": 0.13}, "ground_state": {"method": "r²SCAN+rVV10", "program": "dft", "energy_above_hull_meV_per_atom": 186, "magnetic_order": "none"}, "notes_on_the_results": {"notes": ["The remaining notes are on the crystal's structure and ground state.", "Its volume ends 7% smaller than in the measured structure from which it began. The calculation leaves out thermal and zero-point expansion."], "on_the_method": {"known_error": "We have no test on crystals of molecules or on bands as narrow as its electrons' and holes', whose masses depend strongly on the functional, and whose real carriers often hop as small polarons."}}, "run_times": {"this_property": ["r²SCAN+rVV10 single point with band energies, 7 runs (52 atoms, 16 k-points): from 7 s (bands at 1 k-point) to 2.2 min (bands at 320 k-points) on 16 vCPUs, summing to 6.1 min.", "BoltzTraP2, band interpolation and Boltzmann transport (52 atoms, 8 bands, 434 irreducible k-points): 13 s on 4 vCPUs (AMD EPYC).", "Together these used 99 vCPU-minutes."]}}